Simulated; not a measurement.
{"material": "amorphous Be₂Y₂O₅ on monolayer MoS₂", "family": "amorphous insulators on monolayer channels", "design": {"channel": "MoS2", "host": "Be", "guest": "Y", "share": 0.5, "nitrogen": 0}, "what": "one periodic stack of amorphous Be₂Y₂O₅ and monolayer MoS₂, with two interfaces", "formula": "Be28Mo12Y28H8O74S24", "method": "A stack is periodic, with one perfect trigonal prismatic sheet of 12 formula units between the two faces of a film of the insulator. The film was melted and quenched alone by the learned potential PET-MAD, with every mass set to 25 u, and four hydrogens on each face, which extra anions balance (two H₂O in an oxide). Restraints kept it within 21 Å, the anions apart, and each hydrogen on an anion near its face. That potential, with D3's dispersion, laid the sheet on the film and set the stack's height. Then r²SCAN+rVV10 relaxed its atoms for up to about eight steps at Γ, and r²SCAN at one other k-point lined up the sheet and the film's middle by the potentials at their atoms. The insulator's edges are medians over 6 cells of the glass alone, which PET-MAD quenched and r²SCAN relaxed. They are from PBE0 with 1/ε∞ of exact exchange, in one snapshot of PET-MAD's zero-point and 300 K vibrations. The sheet is cut from the 2H crystal, as r²SCAN+rVV10 relaxes that. Its edges are the free sheet's in HSE06, each moved as spin–orbit coupling moves r²SCAN's. The code is our DFT code, but for the crystal, the spin–orbit shifts and the glass's ε∞, which are VASP's.", "check_against_measurements": {"summary": "This method failed its check, against 20 barriers for holes by photoemission on MoS₂ and WS₂ of one or more layers. A change of insulator was 1.31 eV off (root mean square), where 0.5 was allowed and predicting no change gives 1.28. The values were 1.0 eV off, and the worst, one each of TiO₂ and ZnO, 2.5 eV. Three changes of channel on silica were 0.95 eV off, against 0.57. Six conduction edges by internal photoemission were from 0.4 eV too low to 1.4 eV too high. These figures are from before hydrogen was tethered to the anions in the melt. The channel's gap, which the barrier for electrons subtracts, is unchecked, as are the density, the permittivity and the bonds.", "properties": {}}, "caveats": ["The barriers rest on the dipoles of the film's faces, which the potential and the assumed amount of hydrogen set, and the standard errors leave that out. The potential feels no long-range field, and nothing keeps a film unpolarised. So a stack's barriers are for the film's middle, between faces whose own can differ by 2 eV. An insulator that is grown on a sheet may meet it quite differently, and its screening of the sheet's gap isn't included.", "A stack has a gap if r²SCAN gives it over 0.3 eV at its one k-point. The others are averaged in, and the mean is unsound if they are the majority.", "By our own rule, a cell is partly crystallised if its cations' strongest Bragg peak is over half a perfect crystal's. Glassy ones have 0.15 to 0.4 of it, and some lie between.", "The hybrid's gaps of these glasses can miss those of real films by about 2 eV either way. Silica's is 9.9 eV against a measured 8.9 (Afanas'ev and Stesmans, 2000).", "The quick quench leaves defects in some films, such as molecules of water, or silicon with under four anions."], "this_stack": {"electron_barrier_ev": 3.809, "hole_barrier_ev": 0.681, "r2scan_gap_at_one_k_point_ev": 1.277}, "mean_of_all_stacks": {"electron_barrier_ev": 3.747, "hole_barrier_ev": 0.743, "percent_with_a_gap": 100.0}, "partly_crystallised": false, "strongest_bragg_peak_of_the_cations": 0.14, "closest_pair_across_without_hydrogen": {"atoms": "S–O", "angstrom": 2.84}, "hydrogens_on_no_anion": 0, "oxygens_with_two_or_more_hydrogens": 0, "quench_ps": 15.0, "structure_from_learned_potential": {"lattice_angstrom": [[11.0, 0.0, 0.0], [-5.5, 9.526, 0.0], [0.0, 0.0, 23.909]], "sites_fractional": [["Mo", 0.1639, 0.6413, 0.0677], ["S", 0.8313, 0.3083, 0.0025], ["S", 0.8311, 0.3065, 0.1318], ["Mo", 0.3301, 0.9746, 0.0677], ["S", 0.9976, 0.6411, 0.0023], ["S", 0.9989, 0.6451, 0.1319], ["Mo", 0.1639, 0.1408, 0.0682], ["S", 0.8291, 0.8071, 0.0019], ["S", 0.8325, 0.8091, 0.1314], ["Mo", 0.3291, 0.4733, 0.0694], ["S", 0.999, 0.1425, 0.0025], ["S", 0.9969, 0.1408, 0.1327], ["Mo", 0.4955, 0.8054, 0.0678], ["S", 0.1648, 0.4746, 0.0032], ["S", 0.1619, 0.475, 0.1335], ["Mo", 0.4963, 0.3075, 0.0691], ["S", 0.1652, 0.9763, 0.0022], ["S", 0.1634, 0.9737, 0.1327], ["Mo", 0.6621, 0.6408, 0.0683], ["S", 0.331, 0.3083, 0.0041], ["S", 0.3298, 0.3066, 0.1346], ["Mo", 0.8325, 0.9755, 0.0666], ["S", 0.4943, 0.6369, 0.0042], ["S", 0.496, 0.6412, 0.1339], ["Mo", 0.6636, 0.1415, 0.0674], ["S", 0.3302, 0.8078, 0.0028], ["S", 0.3302, 0.8081, 0.1328], ["Mo", 0.8312, 0.4753, 0.0678], ["S", 0.4968, 0.1426, 0.0031], ["S", 0.4969, 0.1407, 0.133], ["Mo", 0.9988, 0.8095, 0.0666], ["S", 0.6623, 0.4738, 0.0035], ["S", 0.6644, 0.4764, 0.1335], ["Mo", 0.9984, 0.3079, 0.0677], ["S", 0.6638, 0.9745, 0.0025], ["S", 0.6647, 0.9737, 0.1312], ["Be", 0.4409, 0.8548, 0.7805], ["Be", 0.2169, 0.1946, 0.5612], ["Y", 0.5141, 0.4959, 0.752], ["O", 0.1247, 0.8358, 0.5274], ["Y", 0.7553, 0.8016, 0.6705], ["O", 0.605, 0.5099, 0.3114], ["Y", 0.6888, 0.1027, 0.7227], ["O", 0.0488, 0.4622, 0.765], ["O", 0.1475, 0.1264, 0.4943], ["O", 0.3211, 0.6747, 0.4977], ["O", 0.3472, 0.5259, 0.2814], ["Be", 0.9712, 0.0477, 0.4905], ["Be", 0.9982, 0.1098, 0.665], ["Be", 0.8053, 0.7845, 0.4476], ["O", 0.1037, 0.1973, 0.6036], ["O", 0.2436, 0.0677, 0.5787], ["O", 0.1582, 0.7129, 0.6464], ["O", 0.9334, 0.9851, 0.8685], ["O", 0.8789, 0.9496, 0.44], ["O", 0.8022, 0.7002, 0.5015], ["O", 0.6072, 0.8919, 0.6747], ["O", 0.1255, 0.0883, 0.7829], ["Y", 0.0998, 0.8792, 0.6276], ["Y", 0.6531, 0.9675, 0.5756], ["Y", 0.5475, 0.2009, 0.4174], ["O", 0.4595, 0.7419, 0.4006], ["Y", 0.3524, 0.893, 0.5068], ["Y", 0.7944, 0.6453, 0.2593], ["O", 0.5262, 0.759, 0.8993], ["O", 0.7893, 0.2652, 0.7964], ["O", 0.6023, 0.5388, 0.6645], ["Y", 0.3835, 0.3068, 0.3218], ["O", 0.7254, 0.7039, 0.7595], ["O", 0.5107, 0.952, 0.3409], ["O", 0.3539, 0.9471, 0.4199], ["Y", 0.2728, 0.3949, 0.6483], ["O", 0.649, 0.0926, 0.2532], ["Y", 0.9957, 0.9985, 0.3479], ["Be", 0.3814, 0.8345, 0.3731], ["O", 0.8503, 0.4725, 0.2403], ["Be", 0.0256, 0.3656, 0.7071], ["O", 0.4948, 0.0081, 0.7735], ["Be", 0.0859, 0.5613, 0.6196], ["Be", 0.1234, 0.4163, 0.8119], ["O", 0.5504, 0.2089, 0.6859], ["Y", 0.9265, 0.3017, 0.5919], ["Be", 0.5466, 0.0752, 0.3041], ["Be", 0.1229, 0.9816, 0.5268], ["Be", 0.4356, 0.6413, 0.8511], ["O", 0.9125, 0.1448, 0.5197], ["Be", 0.9592, 0.0833, 0.5755], ["O", 0.1681, 0.4209, 0.4527], ["O", 0.4983, 0.7563, 0.7974], ["O", 0.3347, 0.1727, 0.4014], ["O", 0.9642, 0.9509, 0.5501], ["O", 0.0662, 0.2401, 0.7088], ["Be", 0.8707, 0.1905, 0.8109], ["Y", 0.3185, 0.3409, 0.4597], ["O", 0.7064, 0.6821, 0.4009], ["O", 0.8417, 0.5619, 0.3425], ["Be", 0.069, 0.946, 0.7425], ["O", 0.0311, 0.255, 0.828], ["O", 0.1265, 0.5176, 0.5542], ["O", 0.5274, 0.1501, 0.5086], ["Be", 0.8345, 0.7947, 0.5585], ["O", 0.3523, 0.3457, 0.5595], ["O", 0.7449, 0.1886, 0.3981], ["Y", 0.0922, 0.6865, 0.7367], ["O", 0.9325, 0.8755, 0.2705], ["O", 0.8599, 0.07, 0.6279], ["O", 0.5022, 0.5781, 0.4812], ["Be", 0.8442, 0.6682, 0.7637], ["O", 0.8243, 0.3653, 0.5089], ["O", 0.387, 0.454, 0.3803], ["Y", 0.9279, 0.6015, 0.5295], ["O", 0.3721, 0.5647, 0.7155], ["Y", 0.224, 0.5063, 0.3591], ["Y", 0.8156, 0.3167, 0.308], ["O", 0.2788, 0.5326, 0.8249], ["O", 0.9242, 0.5017, 0.6095], ["Y", 0.0474, 0.6776, 0.3791], ["O", 0.2035, 0.9408, 0.7124], ["Y", 0.7826, 0.9566, 0.2478], ["O", 0.5663, 0.8808, 0.4917], ["Y", 0.7144, 0.8365, 0.8305], ["O", 0.7508, 0.915, 0.3349], ["Be", 0.6958, 0.5277, 0.3671], ["O", 0.6348, 0.3862, 0.5728], ["Y", 0.6671, 0.9603, 0.4069], ["O", 0.9868, 0.9642, 0.686], ["Y", 0.4681, 0.1541, 0.5994], ["O", 0.5544, 0.2152, 0.321], ["Be", 0.8756, 0.3943, 0.7589], ["O", 0.531, 0.3241, 0.7985], ["Be", 0.4677, 0.713, 0.4668], ["O", 0.8597, 0.3151, 0.694], ["O", 0.1051, 0.9015, 0.3851], ["O", 0.3879, 0.6044, 0.5994], ["Be", 0.2559, 0.0063, 0.4021], ["O", 0.0491, 0.5801, 0.4581], ["O", 0.2408, 0.7122, 0.3474], ["O", 0.877, 0.7212, 0.6099], ["O", 0.3033, 0.7452, 0.7513], ["Be", 0.2895, 0.5947, 0.5539], ["O", 0.5397, 0.5751, 0.8448], ["Y", 0.3837, 0.7526, 0.6619], ["Be", 0.6037, 0.561, 0.4406], ["O", 0.6511, 0.7337, 0.2439], ["Y", 0.9353, 0.3253, 0.4456], ["O", 0.6927, 0.7859, 0.5815], ["O", 0.3238, 0.2861, 0.7188], ["O", 0.8453, 0.5304, 0.7448], ["O", 0.9889, 0.7936, 0.772], ["O", 0.1557, 0.208, 0.3233], ["Y", 0.7361, 0.429, 0.6592], ["Be", 0.0278, 0.1091, 0.8255], ["O", 0.6103, 0.4271, 0.4226], ["Be", 0.6798, 0.2815, 0.5381], ["O", 0.4314, 0.9274, 0.5955], ["Y", 0.3878, 0.1254, 0.7514], ["O", 0.7978, 0.0346, 0.7877], ["O", 0.9996, 0.4252, 0.3604], ["Be", 0.1644, 0.5518, 0.4849], ["O", 0.1111, 0.4547, 0.6547], ["Be", 0.3418, 0.6266, 0.7693], ["Be", 0.171, 0.2113, 0.7414], ["Y", 0.5655, 0.5497, 0.5679], ["O", 0.6966, 0.1902, 0.5915], ["Y", 0.5563, 0.677, 0.3277], ["O", 0.9187, 0.1917, 0.2768], ["H", 0.3374, 0.5551, 0.2446], ["H", 0.6284, 0.126, 0.2193], ["H", 0.8726, 0.4531, 0.2038], ["H", 0.0164, 0.2217, 0.2877], ["H", 0.53, 0.5048, 0.871], ["H", 0.4948, 0.8189, 0.9137], ["H", 0.9796, 0.9716, 0.8999], ["H", 0.6149, 0.3232, 0.8102]]}, "structure_after_r2scan": {"lattice_angstrom": [[11.0, 0.0, 0.0], [-5.5, 9.526, 0.0], [0.0, 0.0, 23.909]], "sites_fractional": [["Mo", 0.1632, 0.6154, 0.0671], ["S", 0.8293, 0.282, 0.0021], ["S", 0.8297, 0.2837, 0.1329], ["Mo", 0.329, 0.9484, 0.0676], ["S", 0.9963, 0.6153, 0.0015], ["S", 0.9977, 0.6175, 0.1315], ["Mo", 0.162, 0.1149, 0.068], ["S", 0.8278, 0.782, 0.002], ["S", 0.8303, 0.7805, 0.1325], ["Mo", 0.3289, 0.4483, 0.0682], ["S", 0.9957, 0.1157, 0.0027], ["S", 0.9957, 0.1157, 0.1336], ["Mo", 0.4957, 0.7808, 0.0681], ["S", 0.1626, 0.4478, 0.0022], ["S", 0.1621, 0.4493, 0.1333], ["Mo", 0.4952, 0.2821, 0.0676], ["S", 0.1635, 0.9501, 0.0018], ["S", 0.162, 0.9477, 0.1329], ["Mo", 0.6611, 0.6147, 0.0678], ["S", 0.3284, 0.2819, 0.0025], ["S", 0.3289, 0.2814, 0.1335], ["Mo", 0.8296, 0.9489, 0.068], ["S", 0.4945, 0.6139, 0.0029], ["S", 0.4953, 0.6146, 0.1339], ["Mo", 0.663, 0.1163, 0.0678], ["S", 0.3304, 0.7823, 0.0024], ["S", 0.3287, 0.7814, 0.133], ["Mo", 0.8291, 0.4494, 0.067], ["S", 0.4961, 0.1156, 0.0024], ["S", 0.4951, 0.1155, 0.1328], ["Mo", 0.9966, 0.7828, 0.0665], ["S", 0.6613, 0.4487, 0.002], ["S", 0.6619, 0.4487, 0.1327], ["Mo", 0.9956, 0.2821, 0.0679], ["S", 0.6628, 0.9489, 0.003], ["S", 0.6624, 0.9488, 0.1329], ["Be", 0.4385, 0.8596, 0.7802], ["Be", 0.2117, 0.1983, 0.563], ["Y", 0.515, 0.5011, 0.7512], ["O", 0.1247, 0.8433, 0.5252], ["Y", 0.7495, 0.8058, 0.6715], ["O", 0.6222, 0.5446, 0.309], ["Y", 0.6842, 0.11, 0.7245], ["O", 0.0466, 0.4679, 0.7661], ["O", 0.1394, 0.1273, 0.4952], ["O", 0.317, 0.6822, 0.4972], ["O", 0.3527, 0.496, 0.2788], ["Be", 0.9643, 0.0468, 0.4936], ["Be", 0.9953, 0.1128, 0.6686], ["Be", 0.7878, 0.779, 0.4505], ["O", 0.0988, 0.2012, 0.6057], ["O", 0.24, 0.0732, 0.5801], ["O", 0.1519, 0.7161, 0.6455], ["O", 0.9385, 0.9835, 0.8662], ["O", 0.877, 0.9454, 0.4437], ["O", 0.7919, 0.7012, 0.5045], ["O", 0.6023, 0.8975, 0.6771], ["O", 0.1291, 0.0964, 0.7836], ["Y", 0.0943, 0.8835, 0.628], ["Y", 0.6524, 0.9754, 0.5773], ["Y", 0.5731, 0.229, 0.4253], ["O", 0.48, 0.7639, 0.4039], ["Y", 0.3573, 0.9043, 0.5051], ["Y", 0.8149, 0.6852, 0.2633], ["O", 0.5149, 0.7582, 0.9017], ["O", 0.7877, 0.2745, 0.7975], ["O", 0.6001, 0.5452, 0.6646], ["Y", 0.4376, 0.3402, 0.3307], ["O", 0.7259, 0.7109, 0.7606], ["O", 0.5151, 0.9288, 0.3275], ["O", 0.3817, 0.9564, 0.4146], ["Y", 0.2737, 0.403, 0.648], ["O", 0.6628, 0.1074, 0.2512], ["Y", 0.0081, 0.0046, 0.3559], ["Be", 0.3956, 0.8317, 0.371], ["O", 0.8422, 0.4886, 0.2465], ["Be", 0.0262, 0.374, 0.7087], ["O", 0.4905, 0.0131, 0.7759], ["Be", 0.0825, 0.5655, 0.6181], ["Be", 0.1202, 0.4205, 0.813], ["O", 0.5514, 0.2132, 0.687], ["Y", 0.9297, 0.3018, 0.5972], ["Be", 0.5512, 0.0688, 0.3034], ["Be", 0.1217, 0.9862, 0.5276], ["Be", 0.4321, 0.6431, 0.8517], ["O", 0.9034, 0.1423, 0.5231], ["Be", 0.954, 0.0827, 0.579], ["O", 0.1609, 0.4244, 0.4477], ["O", 0.4951, 0.7612, 0.7989], ["O", 0.3525, 0.1856, 0.405], ["O", 0.9623, 0.9527, 0.5539], ["O", 0.066, 0.247, 0.7105], ["Be", 0.8665, 0.1974, 0.8128], ["Y", 0.3002, 0.3368, 0.4606], ["O", 0.685, 0.696, 0.4012], ["O", 0.8691, 0.6425, 0.3475], ["Be", 0.0688, 0.9509, 0.744], ["O", 0.0266, 0.2585, 0.8301], ["O", 0.1239, 0.5074, 0.5517], ["O", 0.5154, 0.1511, 0.511], ["Be", 0.8303, 0.7968, 0.5611], ["O", 0.3431, 0.3496, 0.5579], ["O", 0.7472, 0.1906, 0.3962], ["Y", 0.0911, 0.6925, 0.7369], ["O", 0.9568, 0.9165, 0.2686], ["O", 0.8561, 0.072, 0.632], ["O", 0.4869, 0.5782, 0.4813], ["Be", 0.8453, 0.6756, 0.7649], ["O", 0.7849, 0.3726, 0.493], ["O", 0.4048, 0.4845, 0.3834], ["Y", 0.9234, 0.6092, 0.5263], ["O", 0.3721, 0.5701, 0.7162], ["Y", 0.1964, 0.4594, 0.3505], ["Y", 0.8117, 0.3156, 0.3072], ["O", 0.2759, 0.5362, 0.8256], ["O", 0.9212, 0.5004, 0.6038], ["Y", 0.0724, 0.6876, 0.3774], ["O", 0.2012, 0.9443, 0.7127], ["Y", 0.8057, 0.9894, 0.2514], ["O", 0.5676, 0.8881, 0.4955], ["Y", 0.7111, 0.8404, 0.8301], ["O", 0.784, 0.954, 0.3374], ["Be", 0.7118, 0.5766, 0.3679], ["O", 0.6255, 0.3887, 0.5742], ["Y", 0.6773, 0.9649, 0.4106], ["O", 0.9835, 0.9676, 0.689], ["Y", 0.4637, 0.1567, 0.6013], ["O", 0.5597, 0.2108, 0.3227], ["Be", 0.8735, 0.4018, 0.7589], ["O", 0.5264, 0.3285, 0.7999], ["Be", 0.4668, 0.7212, 0.4686], ["O", 0.8599, 0.322, 0.694], ["O", 0.1373, 0.9159, 0.3796], ["O", 0.3861, 0.6101, 0.5986], ["Be", 0.2863, 0.0206, 0.3979], ["O", 0.0476, 0.5864, 0.4587], ["O", 0.2584, 0.6919, 0.3468], ["O", 0.8732, 0.7212, 0.6117], ["O", 0.3018, 0.7493, 0.7508], ["Be", 0.287, 0.5954, 0.5521], ["O", 0.5393, 0.5806, 0.8456], ["Y", 0.3798, 0.7568, 0.6607], ["Be", 0.5472, 0.5577, 0.4238], ["O", 0.6664, 0.7674, 0.2439], ["Y", 0.9293, 0.337, 0.446], ["O", 0.6904, 0.792, 0.5833], ["O", 0.3243, 0.2917, 0.7177], ["O", 0.8439, 0.5378, 0.7439], ["O", 0.9905, 0.8, 0.7757], ["O", 0.1414, 0.2328, 0.3463], ["Y", 0.7368, 0.4384, 0.6569], ["Be", 0.0281, 0.1149, 0.8256], ["O", 0.6042, 0.4398, 0.4079], ["Be", 0.6722, 0.2897, 0.5385], ["O", 0.4295, 0.9337, 0.5957], ["Y", 0.3852, 0.1303, 0.752], ["O", 0.7897, 0.0408, 0.7911], ["O", 0.9863, 0.4397, 0.3608], ["Be", 0.1646, 0.5567, 0.4823], ["O", 0.1111, 0.4637, 0.6559], ["Be", 0.3401, 0.6313, 0.7698], ["Be", 0.1731, 0.2184, 0.7415], ["Y", 0.5633, 0.5572, 0.5643], ["O", 0.7011, 0.2031, 0.5882], ["Y", 0.5393, 0.6975, 0.3216], ["O", 0.9465, 0.233, 0.2713], ["H", 0.3364, 0.4992, 0.2395], ["H", 0.6362, 0.1403, 0.2186], ["H", 0.8639, 0.4689, 0.2098], ["H", 0.0224, 0.2309, 0.2928], ["H", 0.5283, 0.5058, 0.8697], ["H", 0.4842, 0.8254, 0.9067], ["H", 0.9901, 0.9355, 0.8731], ["H", 0.6117, 0.3294, 0.8109]]}, "definitions": "The barrier for holes is the channel's valence edge less the insulator's, and that for electrons is the insulator's conduction edge less the channel's. By our own rule, the glass's valence edge passes over one filled level for every 20 anions, which in oxides usually puts it 0.2 to 0.7 eV under the highest, and with nitrogen can put it further. Its conduction edge passes over up to as many empty levels that are spread over fewer than ten atoms.", "run_times": ["r²SCAN and HSE06 on the channel in our DFT code, 2 runs (3 to 12 atoms): 8 to 30 s each on 16 vCPUs (AMD EPYC, Intel Xeon).", "melt, quench and vibrations of the glass with PET-MAD, 6 runs (117 atoms): 1,626 to 2,444 s each on 4 vCPUs (AMD EPYC).", "r²SCAN relaxation of the glass in our DFT code, 6 runs (117 atoms): 111 to 686 s each on 16 vCPUs (AMD EPYC, Intel Xeon).", "levels of the glass in our DFT code, once with HSE06 and twice with dielectric-dependent PBE0, 6 runs (117 atoms): 167 to 436 s each on 16 vCPUs (AMD EPYC, Intel Xeon).", "melt and quench of the film with PET-MAD, 16 runs (138 atoms): 2,258 to 4,412 s each on 4 vCPUs (AMD EPYC).", "relaxation of the sheet on the film with PET-MAD and D3, 16 runs (174 atoms): 532 to 714 s each on 4 vCPUs (AMD EPYC).", "r²SCAN+rVV10 relaxation of the stack in our DFT code, 16 runs (174 atoms): 68 to 179 s each on 16 vCPUs (AMD EPYC, Intel Xeon)."]}